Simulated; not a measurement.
{"formula": "CeNi2Al3", "space_group": "P6/mmm", "property": "sound speeds, the Debye temperature, and rough estimates of the thermal conductivity", "method": {"name": "Christoffel's equation for sound, starting from the crystal as relaxed in revTPSS", "program": "VASP 6.6.1", "run_in": "revTPSS", "by_quantity": ["Debye temperature, longitudinal speed of sound, transverse speed of sound: revTPSS, from the elastic constants"], "in_general": "The elastic constants, from strained cells in the ground state's own method, give the speeds and the Debye temperature. Cahill's model gives the conductivity of a glass, and Slack's formula a rough one for the crystal, with no scattering calculated and the anharmonicity guessed from Poisson's ratio. In our test on 51 measured crystals, with r²SCAN's elastic constants, Slack's was typically off by a factor of 2.6, either way. The ground state's own program gives the stresses. Our own scripts fit the elastic constants to them, and apply the published formulas."}, "structure": {"cell": {"a": 5.225, "c": 4.01}, "sites": [["Ce", "1a", 0, 0, 0], ["Ni", "2c", "1/3", "2/3", 0], ["Al", "3g", 0.5, 0, 0.5]], "relaxed_in": "revTPSS", "starting_structure": "a calculated one from the Materials Project"}, "values": {"longitudinal_sound_speed_of_a_polycrystal_in_km/s": 6.22, "shear_sound_speed_of_a_polycrystal_in_km/s": 3.71, "Debye_mean_of_the_sound_speeds_in_km/s": 4.1, "highest_sound_speed_in_any_direction_in_km/s": 6.39, "lowest_sound_speed_in_any_direction_in_km/s": 3.54, "acoustic_impedance_of_a_polycrystal_in_MRayl": 36.9, "Debye_temperature_from_the_elastic_constants_in_K": 487, "least_lattice_thermal_conductivity_at_300_K_by_Cahill's_model_in_W/(m_K)": 1.04, "lattice_thermal_conductivity_at_300_K_by_Slack's_formula_in_W/(m_K)": null}, "notes_on_the_results": {"notes": ["Sound, from the elastic constants by VASP's revTPSS: in a polycrystal 6.22 km/s lengthwise and 3.71 in shear, from a bulk modulus of 121 GPa, a shear modulus of 81.7 GPa and a density of 5.93 g/cm³. Its acoustic impedance is 36.9 MRayl.", "The three waves' speeds in km/s are 6.03, 3.95 and 3.54 along a; 6.29, 3.95 and 3.95 along c. Over all directions they range from 3.54 to 6.39.", "Debye temperature: 487 K, from a mean speed of 4.10 km/s, which is over the single crystal's directions and weights the slowest waves most.", "Cahill's model gives 1.04 W/(m K) at 300 K for the conductivity that its lattice would have as a glass, which is roughly the least that it could have.", "In revTPSS it is a metal, whose electrons carry and scatter heat, so Slack's estimate is left out."]}, "run_times": {"this_calculation": ["The learned potential PET-OMat, finite-difference Hessian to precondition DFT's relaxation, 4 runs (6 atoms): 1 to 9 s each on 4 vCPUs (Intel Xeon), summing to 19 s.", "VASP, revTPSS relaxation in a fixed cell for the elastic constants, 2 runs (6 atoms, 2,873 k-points, 1 step): 4.6 to 30 min each on 16 vCPUs (AMD EPYC).", "VASP, revTPSS relaxation in a fixed cell for the elastic constants, 2 runs (6 atoms, 2,873 k-points): 18 min (2 steps) and 24 min (3 steps) on 32 vCPUs (AMD EPYC).", "Together these used 32 vCPU-hours."]}}